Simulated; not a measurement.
{"material": "an amorphous solid of 55.0% N, 45.0% Si by atoms, at 2.8 g/cm³", "nominal_atomic_percent": {"N": 55.0, "Si": 45.0}, "how_its_cells_were_made": "Learned potentials (NEPs) cooled 6 melts of about 100 atoms (starting temperature 4800 to 5100 K) at 8.4 to 34 K/ps, at the stated density. Of several coolings of each, the amorphous one of lowest energy was annealed by the learned potential PET-MAD. The amorphous ones were 4 from NEP89 and 1 from the NEP fitted to PBEsol. VASP, in r²SCAN+rVV10 without spin, then relaxed each glass's atoms at 0 K. Springs hindered gas molecules from forming while it was hot. The density is an input. So fast a quench leaves far more dangling bonds than a real film has, and the composition may really crystallise or unmix.", "remarks": ["Some of these results are doubtful; see the notes after them."], "cell": "Number 1 of 5. One cell's values scatter about the glass's.", "atoms_in_the_cell": {"N": 54, "Si": 44}, "structure": {"method": "A learned potential's quench, last relaxed in r²SCAN+rVV10 by our DFT code.", "cubic_cell_side_angstrom": 10.571, "positions_angstrom": {"N": [[4.69, 9.56, 9.34], [7.87, 4.32, 1.94], [3.34, 10.2, 7.36], [8.88, 4.05, 4.62], [9.87, 7.49, 3.64], [6.69, 0.69, 10.29], [3.55, 4.07, 4.49], [10.36, 2.91, 0.98], [8.37, 7.02, 1.43], [3.84, 6.86, 5.04], [8.75, 2.74, 9.26], [6.96, 0.22, 5.54], [7.16, 2.86, 6.77], [5.85, 3.51, 9.44], [5.63, 5.6, 3.19], [5.19, 6.17, 8.18], [2.58, 5.25, 7.04], [7.29, 7.93, 7.05], [0.93, 3.06, 3.7], [0.7, 0.38, 6.62], [0.26, 9.98, 3.55], [1.13, 5.49, 4.71], [0.06, 5.33, 2.17], [3.11, 9.81, 4.6], [2.81, 10.04, 1.88], [0.04, 6.12, 7.76], [7.74, 5.15, 8.03], [9.17, 9.26, 5.75], [8.28, 1.54, 3.33], [8.43, 0.23, 7.85], [1.89, 7.71, 3.17], [1.21, 8.21, 5.82], [10.23, 8.82, 8.36], [5.11, 3.59, 1.9], [6.15, 5.9, 0.32], [2.54, 1.76, 5.75], [6.44, 5.59, 5.67], [3.53, 5.24, 9.7], [6.5, 8.21, 4.3], [9.76, 0.39, 10.19], [8.29, 9.58, 2.59], [6.46, 3.06, 4.19], [3.42, 1.8, 3.09], [5.61, 0.15, 3.14], [2.36, 3.77, 1.32], [0.13, 8.76, 1.09], [1.89, 9.92, 9.82], [3.81, 1.62, 0.23], [0.41, 3.51, 6.51], [1.01, 4.06, 9.28], [2.48, 7.65, 8.31], [5.98, 8.65, 1.31], [7.34, 8.51, 9.82], [9.39, 5.2, 10.23]], "Si": [[2.38, 0.08, 6.0], [6.09, 9.63, 10.36], [1.02, 4.68, 7.6], [9.09, 6.0, 8.72], [3.73, 2.66, 1.59], [0.88, 7.63, 7.49], [2.81, 5.42, 5.31], [0.06, 4.03, 4.92], [0.64, 6.46, 3.38], [2.43, 0.48, 0.47], [1.36, 9.17, 2.36], [6.55, 9.26, 2.81], [0.81, 3.75, 2.11], [9.3, 8.25, 2.16], [9.84, 10.17, 7.09], [0.19, 9.56, 10.02], [9.08, 5.45, 1.32], [10.0, 3.61, 10.02], [7.32, 4.03, 5.54], [2.67, 8.13, 4.69], [1.35, 2.03, 7.15], [2.31, 4.31, 10.29], [6.98, 1.08, 7.15], [3.09, 9.24, 8.77], [7.41, 9.03, 5.64], [0.01, 1.18, 0.96], [5.02, 4.02, 3.61], [7.32, 3.33, 8.42], [3.45, 6.2, 8.19], [5.28, 5.14, 9.6], [10.41, 8.75, 4.73], [5.63, 6.67, 4.51], [8.26, 1.05, 9.39], [6.96, 7.43, 0.55], [4.87, 0.27, 7.99], [8.33, 8.14, 8.48], [6.64, 6.27, 7.24], [2.54, 2.61, 4.32], [8.09, 3.26, 3.28], [5.36, 1.8, 9.62], [9.44, 0.33, 2.82], [6.73, 1.14, 4.11], [6.23, 4.9, 1.71], [3.8, 0.1, 3.19]]}}, "density": {"method": "It's an input.", "g_per_cm3": 2.8}, "pressure": {"method": "The static pressure at that density, in r²SCAN+rVV10 by our DFT code.", "known_error": "It was within 1.5 GPa of VASP's in 19 films. It depends on the quench, and isn't a prediction of a deposited film's stress.", "gpa": -7.3}, "thermal_conductivity": {"method": "Calculated by the harmonic theory of Allen and Feldman, in r²SCAN+rVV10 without spin, by our plane-wave PAW DFT code. That relaxed the cell's atoms again at its volume, to 0.003 eV/Å, and found its force constants by perturbation theory, at 500 eV and the k-point (¼, ¼, ¼). They were interpolated to 4×4×4 wavevectors, with the long-ranged forces of the Born charges. A mode's diffusivity sums its couplings to the others by the heat flux, and we gave that sum's delta function a Gaussian's standard deviation of 1.8 meV, which is four spacings of the lower half of the modes. The modes have Bose–Einstein statistics, and the structure is frozen at every temperature. Anharmonicity, the long free paths of sound waves, any electrons' heat and a film's interfaces are left out.", "known_error": "It failed its check, and can read far too low. For 17 films of silicon nitride, silicon and carbon at room temperature, it gave a median 0.7 of the measured value, and 0.4 to 1.0 for eight in ten. It told them apart no better than one constant does. Hydrogenated silicon came out at a third of the measured value, and a bulk diamond-like carbon at under a tenth. Three carbon films read 0.8 to 1.5 at room temperature, and 0.4 to 0.9 at 100 K.", "cautions": ["Some of these results are doubtful; see the notes after them."], "at_300_k_w_per_m_k": 1.35, "along_x_y_and_z_at_300_k_w_per_m_k": [1.33, 1.42, 1.3], "by_temperature_w_per_m_k": {"100 K": 0.491, "150 K": 0.8, "200 K": 1.04, "250 K": 1.22, "300 K": 1.35, "400 K": 1.53, "500 K": 1.63, "600 K": 1.7}, "notes_on_the_results": {"cautions": ["In this cell, halving or doubling the Gaussian changes the value at 100 K by 20%."]}}, "dielectric_response": {"method": "Perturbation theory in r²SCAN+rVV10 by our DFT code, on a shifted 2×2×2 mesh, with the ions' part from the harmonic modes at Γ. One soft mode can dominate that part in a cell.", "known_error": "These weren't checked against measurements, and defect levels in a quenched cell's gap can inflate them. In 16 cells the electronic constant was a median 7% above that of a method in VASP, and the static one 11%.", "electronic_dielectric_constant": 4.55, "static_dielectric_constant": 9.76, "mean_born_charges_e": {"N": -2.55, "Si": 3.13}}, "notes_on_the_results": {"remarks": ["1 of the 6 melts ended with crystallites or stacked layers, and is left out."]}, "run_times": ["r²SCAN+rVV10 relaxation, perturbation theory with a field and Allen–Feldman sums in our DFT code (98 atoms): 610 s on 16 vCPUs (AMD EPYC)."]}